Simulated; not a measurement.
{"material": "amorphous SiO₂/largely crystalline HfO₂ with an oxide layer of 75% Th and 25% B", "family": "dipole layers between amorphous silica and largely crystalline hafnia", "design": {"dopant": "B", "codopant": "Th", "share": 75}, "added_cations_1e14_per_cm2": {"B": 1.81, "Th": 5.44}, "method": "Learned potentials made this structure. NEP89 quenched the two films, and PET-MAD relaxed them, and then, with every mass set to 25 u, melted the middle of the stack at 5000 K, held it at 3200 K for 4.5 ps, cooled it to 1400 K in 9 ps and then to 100 K, and relaxed it. r²SCAN at 500 eV (PAW, Γ point, dipole correction) then relaxed it for up to 12 steps, towards 0.12 eV/Å. Atoms tagged 0 stayed where the potentials put them, and those tagged 2 moved as one body. The undoped stacks' and crystalline oxides' values were calculated beforehand in the DFT code, with the same PAW files. A threshold shift is the vacuum step of a blank, which is the same stack with a layer of HfO₂, less this stack's.", "check_against_measurements": "This method missed its check: for six elements, differences between mean shifts were 0.32 V off, where 0.25 was allowed and predicting no change gives 0.44. That supports a large change's direction, and not its size. The other quantities are unchecked. No measured shift was compared for B. No measured shift was compared for Th.", "limits": "There is no silicon channel, gate metal or fixed charge, and the layer was put at the interface by hand. The potentials have no explicit long-range electrostatics. PET-MAD's energies favour large dipoles more than r²SCAN's do, so it probably exaggerates differences between layers. The slab's free faces can set its gap. The melt's height is fixed by an assumed volume for each oxide, which the added thickness mostly repeats.", "note": "This is one small glass. Its step scatters from glass to glass by 0.6 to 1.2 V, depending on the layer, so only the mean of many is a prediction. A state's shares are as the DFT code divides it among the atoms, and another division would give other shares.", "zero_of_the_shifts": "The blank only adds HfO₂ to HfO₂, which should shift nothing, yet its vacuum step lies 0.26 ± 0.05 V from that of the stack with no layer, for an unknown cause. So the zero of these shifts is unsure by about that much, and those from the blank were mostly more negative than the measured ones.", "threshold_shift_of_all_cells_V": {"mean": -0.376, "standard_error": 0.064, "cells": 128, "mean_from_the_stack_with_no_layer": -0.111}, "r2SCAN": {"vacuum_step_hafnia_less_silica_eV": -1.715, "slab_gap_eV": 3.717, "highest_filled_state_shares": {"O": 0.91, "Si": 0.02, "Hf": 0.0, "Th": 0.07, "B": 0.0}, "lowest_empty_state_shares": {"O": 0.4, "Si": 0.0, "Hf": 0.49, "Th": 0.1, "B": 0.0}, "threshold_shift_V": 0.345, "largest_force_left_eV_per_angstrom": 3.088, "dopants": {"B": {"effective_coordination_number": 2.96, "oxygen_bond_angstrom": 1.37, "share_of_its_oxygens_on_Si": 0.17, "share_of_its_oxygens_on_Hf": 0.67}, "Th": {"effective_coordination_number": 5.74, "oxygen_bond_angstrom": 2.349, "share_of_its_oxygens_on_Si": 0.42, "share_of_its_oxygens_on_Hf": 0.46}}, "Si_O_Si_bridges": 42, "oxygens_on_one_Si": 12, "O_O_bonds": 0}, "structure_from_the_learned_potentials": {"cell_angstrom": [10.5, 10.5, 29.0], "elements": "O O Si O O O O Si Si O O Si O O O Si O O Si Si Si O O Si O O O Si O O Si Si O O O O O Si Si O O O Si Si O O Si O O Si O O O O O O O O O Si O Si Si O O O O Si Si O O Si Hf O O O Hf Hf O O O Hf O Hf O Hf Hf O O Hf Hf O O O O Hf O O O O Hf Hf O Hf Hf O O O O O O O O O Hf Hf Hf Hf O O O O O Hf O O Hf O O O O Hf O O O Hf Hf O O O Hf O O O O Th O O O B O O O O O Th O Th Th O O B Th O O Th O", "tags": "10001011101011000110110111110011001110110101000100010101111001010000100011221212111121222222212221121212211211221112122212211111111212221122122111111111111111111111111", "positions_angstrom": [[10.333, 3.081, 10.925], [0.514, 7.755, 7.922], [7.578, 5.099, 5.96], [5.448, 2.96, 7.314], [7.097, 9.594, 12.927], [6.96, 9.418, 5.743], [0.673, 8.61, 14.116], [9.783, 4.641, 11.03], [2.869, 0.394, 9.48], [1.35, 4.02, 5.376], [2.399, 8.163, 11.46], [0.034, 3.964, 6.36], [1.567, 1.139, 10.127], [9.341, 10.306, 14.515], [3.249, 5.728, 5.606], [6.077, 6.374, 8.214], [7.47, 6.648, 5.386], [10.159, 5.781, 9.901], [1.362, 2.557, 10.86], [3.808, 7.034, 6.37], [7.46, 2.909, 11.227], [8.201, 4.379, 11.116], [5.039, 7.69, 5.541], [1.442, 1.797, 13.629], [3.267, 5.45, 11.539], [2.137, 2.581, 12.353], [7.589, 2.191, 9.773], [6.236, 7.0, 11.096], [6.71, 7.757, 7.647], [0.316, 5.029, 7.552], [7.884, 0.739, 9.159], [3.854, 8.866, 11.475], [4.504, 6.445, 7.744], [2.979, 3.756, 7.447], [5.907, 3.26, 11.473], [3.742, 10.305, 10.722], [10.344, 5.105, 12.515], [4.164, 3.02, 8.271], [0.161, 4.578, 14.033], [0.692, 0.59, 12.876], [4.05, 3.232, 5.123], [2.129, 6.105, 9.129], [5.555, 2.891, 5.708], [10.353, 9.797, 13.35], [9.461, 0.794, 8.554], [3.743, 1.508, 8.68], [9.966, 0.881, 7.025], [7.803, 10.148, 10.331], [0.534, 10.145, 6.712], [2.902, 4.169, 5.856], [2.411, 9.718, 8.451], [6.242, 6.095, 9.775], [6.595, 4.036, 5.196], [5.97, 6.268, 12.518], [0.008, 2.388, 6.748], [9.591, 9.251, 12.048], [7.686, 7.708, 11.222], [5.101, 8.124, 10.76], [2.343, 1.192, 14.788], [0.559, 6.25, 8.563], [9.084, 4.483, 5.794], [8.032, 9.23, 11.628], [1.488, 8.949, 7.366], [4.321, 4.19, 9.43], [8.576, 0.774, 6.214], [6.12, 1.372, 5.533], [6.996, 5.216, 7.496], [7.029, 0.372, 6.469], [2.976, 4.995, 9.993], [2.605, 8.134, 6.48], [6.599, 0.377, 8.093], [6.583, 7.89, 6.023], [3.792, 3.1, 18.122], [5.873, 6.996, 19.112], [6.394, 5.707, 23.869], [1.475, 0.459, 22.062], [5.309, 0.966, 19.959], [2.586, 9.206, 22.344], [8.512, 7.068, 14.827], [9.252, 3.957, 21.864], [4.974, 1.296, 17.988], [1.563, 5.989, 18.615], [4.462, 5.919, 14.627], [9.635, 4.165, 19.779], [3.951, 2.209, 23.833], [4.155, 7.714, 19.844], [10.499, 0.455, 23.45], [4.005, 0.46, 21.869], [9.2, 2.208, 23.824], [2.589, 2.208, 22.353], [7.836, 5.706, 22.341], [9.198, 5.711, 23.82], [6.395, 9.202, 23.869], [3.822, 2.283, 20.034], [1.142, 2.207, 23.877], [5.25, 0.453, 23.454], [4.002, 3.956, 21.869], [10.47, 9.57, 19.73], [0.143, 5.956, 20.097], [6.721, 3.954, 22.062], [7.154, 5.469, 18.214], [5.249, 7.454, 23.447], [2.802, 4.857, 17.427], [5.25, 3.955, 23.454], [7.837, 2.206, 22.346], [8.435, 3.928, 18.244], [5.331, 4.63, 17.856], [1.472, 3.957, 22.063], [8.28, 7.392, 18.055], [5.31, 9.5, 19.382], [9.249, 7.455, 21.857], [6.722, 0.455, 22.059], [2.896, 6.042, 20.124], [7.437, 5.492, 16.213], [6.696, 8.714, 18.03], [10.497, 3.956, 23.452], [3.841, 0.859, 16.114], [2.586, 5.708, 22.347], [1.141, 5.709, 23.871], [9.253, 0.46, 21.862], [0.23, 0.056, 17.191], [4.0, 7.454, 21.863], [6.394, 2.203, 23.873], [8.846, 0.431, 19.675], [7.251, 1.723, 20.122], [2.716, 9.222, 20.098], [1.588, 10.345, 18.68], [2.173, 1.663, 17.975], [10.038, 2.035, 19.337], [7.337, 9.142, 16.001], [0.54, 4.25, 18.293], [10.497, 7.456, 23.444], [7.962, 9.048, 20.256], [1.468, 7.457, 22.052], [3.952, 9.204, 23.819], [7.836, 9.205, 22.339], [4.29, 5.952, 16.581], [5.254, 10.491, 15.096], [6.72, 7.456, 22.052], [1.143, 9.203, 23.869], [9.522, 7.67, 19.733], [9.201, 9.207, 23.814], [3.95, 5.709, 23.824], [3.974, 2.794, 16.172], [3.202, 7.405, 17.968], [6.096, 8.09, 14.418], [1.996, 3.712, 9.992], [8.523, 1.989, 16.058], [0.406, 2.934, 14.286], [2.966, 8.294, 16.896], [4.182, 8.687, 13.104], [8.121, 5.661, 20.132], [5.493, 7.603, 16.657], [2.884, 9.636, 17.164], [1.516, 5.326, 14.433], [9.557, 8.804, 16.245], [9.448, 4.842, 15.101], [7.255, 1.201, 14.393], [10.308, 2.465, 16.949], [2.895, 7.67, 15.723], [8.152, 10.191, 18.0], [8.448, 5.811, 15.362], [2.337, 7.145, 13.405], [8.008, 1.992, 12.44], [0.416, 7.571, 18.028], [4.773, 4.203, 12.996], [5.93, 2.946, 14.234]]}, "structure_after_r2SCAN": {"cell_angstrom": [10.5, 10.5, 29.0], "elements": "O O Si O O O O Si Si O O Si O O O Si O O Si Si Si O O Si O O O Si O O Si Si O O O O O Si Si O O O Si Si O O Si O O Si O O O O O O O O O Si O Si Si O O O O Si Si O O Si Hf O O O Hf Hf O O O Hf O Hf O Hf Hf O O Hf Hf O O O O Hf O O O O Hf Hf O Hf Hf O O O O O O O O O Hf Hf Hf Hf O O O O O Hf O O Hf O O O O Hf O O O Hf Hf O O O Hf O O O O Th O O O B O O O O O Th O Th Th O O B Th O O Th O", "tags": "10001011101011000110110111110011001110110101000100010101111001010000100011221212111121222222212221121212211211221112122212211111111212221122122111111111111111111111111", "positions_angstrom": [[10.279, 3.168, 10.885], [0.514, 7.755, 7.922], [7.578, 5.099, 5.96], [5.448, 2.96, 7.314], [6.982, 9.626, 12.836], [6.96, 9.418, 5.743], [0.547, 8.868, 13.858], [9.694, 4.712, 10.93], [2.828, 0.427, 9.451], [1.35, 4.02, 5.376], [2.33, 8.215, 11.195], [0.034, 3.964, 6.36], [1.524, 1.187, 10.062], [9.212, 10.501, 14.291], [3.249, 5.728, 5.606], [6.077, 6.374, 8.214], [7.47, 6.648, 5.386], [10.069, 5.836, 9.814], [1.292, 2.604, 10.785], [3.808, 7.034, 6.37], [7.378, 2.944, 11.209], [8.132, 4.421, 11.133], [5.039, 7.69, 5.541], [1.096, 2.022, 13.468], [3.134, 5.489, 11.506], [2.051, 2.692, 12.314], [7.598, 2.256, 9.744], [6.17, 7.022, 11.055], [6.71, 7.757, 7.647], [0.316, 5.029, 7.552], [7.872, 0.794, 9.138], [3.787, 8.903, 11.338], [4.504, 6.445, 7.744], [2.979, 3.756, 7.447], [5.823, 3.275, 11.448], [3.711, 10.382, 10.7], [10.335, 5.36, 12.312], [4.164, 3.02, 8.271], [-0.174, 4.861, 13.876], [0.404, 0.879, 12.554], [4.05, 3.232, 5.123], [2.123, 6.121, 9.101], [5.555, 2.891, 5.708], [10.19, 10.027, 13.09], [9.461, 0.794, 8.554], [3.743, 1.508, 8.68], [9.966, 0.881, 7.025], [7.642, 10.22, 10.289], [0.534, 10.145, 6.712], [2.902, 4.169, 5.856], [2.411, 9.718, 8.451], [6.187, 6.062, 9.775], [6.595, 4.036, 5.196], [5.884, 6.36, 12.505], [0.008, 2.388, 6.748], [9.473, 9.326, 11.848], [7.617, 7.735, 11.112], [5.042, 8.141, 10.671], [1.61, 1.303, 14.79], [0.559, 6.25, 8.563], [9.084, 4.483, 5.794], [7.897, 9.262, 11.526], [1.488, 8.949, 7.366], [4.29, 4.18, 9.444], [8.576, 0.774, 6.214], [6.12, 1.372, 5.533], [6.996, 5.216, 7.496], [7.029, 0.372, 6.469], [2.943, 4.995, 9.951], [2.605, 8.134, 6.48], [6.599, 0.377, 8.093], [6.583, 7.89, 6.023], [3.538, 3.398, 17.689], [5.399, 7.31, 18.896], [5.828, 6.121, 23.513], [0.909, 0.873, 21.707], [5.293, 1.299, 19.331], [2.02, 9.62, 21.989], [8.327, 7.322, 14.42], [8.686, 4.371, 21.508], [4.545, 1.57, 17.404], [1.074, 6.247, 18.314], [4.013, 6.093, 14.361], [9.011, 4.491, 19.353], [3.386, 2.623, 23.477], [3.678, 8.036, 19.53], [9.934, 0.869, 23.094], [3.439, 0.873, 21.513], [8.634, 2.622, 23.468], [2.023, 2.622, 21.998], [7.27, 6.12, 21.985], [8.633, 6.125, 23.464], [5.829, 9.616, 23.513], [4.061, 2.789, 19.545], [0.577, 2.621, 23.521], [4.684, 0.867, 23.098], [3.436, 4.37, 21.514], [9.95, 9.88, 19.565], [-0.346, 6.235, 19.762], [6.155, 4.368, 21.706], [6.633, 5.974, 17.818], [4.683, 7.868, 23.091], [2.361, 5.076, 17.197], [4.684, 4.369, 23.099], [7.272, 2.62, 21.991], [7.696, 4.364, 17.953], [4.894, 4.927, 17.405], [0.906, 4.371, 21.708], [7.952, 7.785, 17.748], [4.709, 9.803, 19.046], [8.684, 7.869, 21.502], [6.156, 0.869, 21.704], [2.376, 6.363, 19.821], [6.938, 5.924, 15.708], [6.327, 9.124, 17.906], [9.931, 4.37, 23.096], [3.459, 1.036, 15.788], [2.02, 6.122, 21.991], [0.576, 6.123, 23.515], [8.688, 0.874, 21.506], [-0.488, 0.25, 17.127], [3.434, 7.868, 21.507], [5.829, 2.617, 23.517], [8.43, 0.876, 19.313], [7.074, 2.348, 19.939], [2.182, 9.493, 19.822], [1.093, 10.478, 18.468], [1.761, 1.82, 17.869], [9.63, 2.438, 18.962], [7.221, 9.534, 15.922], [-0.109, 4.662, 17.821], [9.931, 7.87, 23.088], [7.43, 9.412, 19.808], [0.903, 7.871, 21.696], [3.386, 9.618, 23.464], [7.27, 9.619, 21.983], [3.777, 6.258, 16.288], [4.894, 10.746, 14.782], [6.154, 7.87, 21.696], [0.578, 9.617, 23.513], [9.073, 7.957, 19.466], [8.635, 9.621, 23.459], [3.384, 6.123, 23.469], [3.368, 3.016, 15.68], [2.762, 7.684, 17.657], [5.908, 8.233, 14.3], [1.936, 3.744, 9.914], [8.444, 2.203, 15.94], [0.146, 3.243, 14.051], [2.534, 8.568, 16.585], [3.993, 8.716, 12.968], [7.642, 6.164, 19.794], [5.189, 7.781, 16.467], [2.354, 9.891, 16.833], [1.008, 5.71, 14.54], [9.466, 8.854, 15.847], [8.916, 5.0, 14.681], [7.097, 1.323, 14.414], [10.348, 2.627, 16.618], [2.572, 7.948, 15.411], [6.708, 11.156, 18.121], [8.041, 6.054, 14.936], [2.08, 7.207, 13.123], [7.908, 2.044, 12.44], [0.133, 7.988, 17.775], [4.693, 4.271, 12.962], [5.84, 3.113, 14.288]]}, "run_times": ["melt and quench of 2 cells with the learned potential PET-MAD, 64 runs (167 atoms): 2,367 to 5,486 s each on 4 vCPUs (AMD EPYC, Intel Xeon).", "r²SCAN relaxation, 128 runs (167 atoms): 151 to 1,305 s each on 16 vCPUs (AMD EPYC, Intel Xeon).", "HSE06 single point, 4 runs (167 atoms): 779 to 1,494 s each on 16 vCPUs (AMD EPYC, Intel Xeon)."]}